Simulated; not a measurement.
{"formula": "YSc2As", "space_group": "Cmcm", "property": "orbital make-up of the electronic states", "method": {"name": "r²SCAN, with Löwdin's projections of the states", "program": "our DFT code", "known_error": "In our tests on 61 crystals, our DFT code and VASP agreed within 0.05 eV on a centre and 1 point on a share nine times in ten, but another choice of orbitals often changes a share by 10 to 60% of itself, and typically moves a centre by 0.1 eV, or by 0.3 for an early metal's d and 0.7 for a metal's p."}, "notes": ["Our DFT code projects the states on free atoms' orbitals, made orthogonal by Löwdin's method, and our own script averages over energy, so counts and shares are approximate.", "A shell's centre is the mean energy of the middle 80% of its filled states, over all its element's atoms, and its marks are the means around their 10% and 90% points. Its count includes its share of the bonds, so a formally empty shell has one too.", "Energies are from the Fermi level, and states are counted down to −17 eV. A shell may have gaps between its marks, so its centre is a mean and needn't be a level. Weight in a distant band can pull a mark far out, and the centre too.", "Densities of states are of both spins, and are converged to about 5%, except beside narrow peaks and in dips. Those at the Fermi level are averaged over about 0.1 eV, so beside a steep edge they take in its tail.", "The rest of the states lies in shells that aren't named, such as most elements' outer s, or in no orbital, as between the atoms. Most metals' empty p shells aren't projected on, so their neighbours' counts and shares take in part of that weight.", "The d shells of Y and Sc are wide enough to take in part of the neighbours' states, so their weight in the filled states and at the Fermi level can be too high.", "The remaining notes are on the crystal's structure and ground state.", "r²SCAN can give a metal moments that are too large, or that the real one lacks, and can choose the wrong order."], "structure": {"cell": {"a": 3.903, "b": 11.247, "c": 8.53}, "sites": [["Y", "4c", 0, 0.0592, 0.25], ["Sc", "8f", 0, 0.3577, 0.0533], ["As", "4c", 0, 0.7608, 0.25]], "relaxed_in": "r²SCAN", "starting_structure": "a calculated one from the Alexandria database"}, "values": {"filled_shells": {"Y 4d": {"electrons_per_atom": 2.2, "centre_eV": -1.52, "lower_mark_eV": -5.1, "upper_mark_eV": -0.3}, "Sc 3d": {"electrons_per_atom": 1.8, "centre_eV": -1.43, "lower_mark_eV": -4.7, "upper_mark_eV": -0.2}, "As 4s": {"electrons_per_atom": 1.5, "centre_eV": -11.61, "lower_mark_eV": -11.9, "upper_mark_eV": -10.4}, "As 4p": {"electrons_per_atom": 4.0, "centre_eV": -3.72, "lower_mark_eV": -4.8, "upper_mark_eV": -2.1}}, "states_at_the_fermi_level_per_eV_per_atom": 0.76, "mean_states_per_eV_per_atom_in_ranges_from_the_fermi_level": {"−1.5 to 0 eV": 0.83, "−0.3 to 0 eV": 0.64, "0 to 0.3 eV": 0.82, "0 to 1.5 eV": 1.01}, "shares_at_the_fermi_level_percent": {"Sc 3d": 67, "Y 4d": 21, "As 4p": 2, "the rest": 10}, "states_at_the_fermi_level_per_eV_per_atom_of_its_element": {"Y 4d": 0.64, "Sc 3d": 1.02, "As 4s": 0.008, "As 4p": 0.076}}, "ground_state": {"method": "r²SCAN", "program": "our DFT code", "energy_above_hull_meV_per_atom": 53, "magnetic_order": "antiferromagnetic"}, "notes_on_the_results": {"notes": ["Within 1.5 eV of the Fermi level the density of states, per eV and atom and averaged over about 0.1 eV, is highest (1.36) at +0.40 eV. Within 1.5 eV of the Fermi level it is lowest (0.52) at −0.25 eV."]}, "run_times": {"this_property": ["Our DFT code, r²SCAN single point with density of states, 2 runs (16 atoms, 144 k-points, 816-point k-mesh for the density of states, spin-polarised): 92 s to 3.7 min each on 16 vCPUs (AMD EPYC)."]}}